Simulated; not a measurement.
{"formula": "Rb2PuTa2O7", "space_group": "I4/mmm", "property": "magnetic ground state among collinear orders", "method": {"name": "r²SCAN", "program": "dft", "known_error": "On compounds of Ce, Yb and the actinides in our tests, it told rightly whether a magnet has a net moment or is an antiferromagnet in 29 of 41, and gave moments to 30 of 43 that have no magnetic order."}, "notes": ["The moments are spins alone, and a site's is that within a sphere whose radius is about 0.4 of its atom's shortest bond.", "The values with spin–orbit coupling rest on a further run, with no atom moved and the spins started along c. All the others leave it out. A small change in an actinide's spin doesn't show that the coupling matters little.", "The polarisation is averaged over about 0.1 eV.", "A partly filled 5f shell has several states in r²SCAN, and a calculation can end in one that is up to 0.1 eV per atom above the lowest, with another gap and another ranking of the magnetic orders.", "The moments on plutonium are the spins alone, without the orbital moment, which opposes the spin and is usually as large or larger. The real moments on plutonium, and their order, may be quite different, or they may vanish. With five 5f electrons plutonium's real moment is about 1 μB at most, and with six it is zero, so a larger spin here doesn't mean a larger real moment.", "r²SCAN puts the filled 5f levels of plutonium too high and the empty ones too low, which can close a gap, and then makes its magnetic order and spin polarisation unreliable.", "Without a U, r²SCAN can turn an insulating oxide or halide with moments into a metal.", "r²SCAN can give a metal moments that are too large, or that the real one lacks, and can choose the wrong order."], "caution": "Some of these results are doubtful; see the notes after them.", "values": {"magnetic_order": "ferromagnetic", "kind_of_order_is_decided_in_this_method": false, "net_moment_μB_per_formula_unit": 5.42, "magnetisation_T": 0.35, "site_moments_μB": {"Pu": 5.02}, "spin_polarisation_at_fermi_level_percent": 81, "with_spin_orbit": {"sizes_of_spin_moments_μB": {"Pu": 4.8}, "net_spin_moment_μB_per_formula_unit": 5.14}, "without_it_on_the_same_k_points": {"sizes_of_spin_moments_μB": {"Pu": 5.0}, "net_spin_moment_μB_per_formula_unit": 5.27}, "list_of_orders": [{"order": "parallel spins", "energy_meV_per_magnetic_atom": 0}, {"order": "spins opposed in none of the Pu–Pu pairs at 4.01 Å, none at 5.67 Å and all at 11.57 Å", "energy_meV_per_magnetic_atom": 0.4}, {"order": "spins opposed in all of the Pu–Pu pairs at 4.01 Å, none at 5.67 Å and half at 11.57 Å", "energy_meV_per_magnetic_atom": 0.8}, {"order": "spins opposed in half of the Pu–Pu pairs at 4.01 Å, all at 5.67 Å and half at 11.57 Å", "energy_meV_per_magnetic_atom": 18.8}]}, "structure": {"cell": {"a": 4.011, "c": 22.442}, "sites": [["Rb", "4e", 0, 0, 0.1925], ["Pu", "2a", 0, 0, 0], ["Ta", "4e", 0, 0, 0.4076], ["O", "2b", 0, 0, 0.5], ["O", "4e", 0, 0, 0.325], ["O", "8g", 0, 0.5, 0.0809]], "relaxed_in": "r²SCAN", "starting_structure": "a calculated one from the Alexandria database"}, "ground_state": {"method": "r²SCAN", "program": "dft", "energy_above_hull_meV_per_atom": 18}, "notes_on_the_results": {"notes": ["By their coarse meshes of k-points, the list's energies can be several meV off.", "The magnetic order is undecided, since the lowest states are too close to rank with confidence. One of them has opposed spins and no net moment, and the values are for another. The pairs that O bridges at over 140° are Pu–O–Pu at 5.67 Å (180°).", "This is the lowest state found from 16 collinear starts. The list's distances and energies, per Pu, are from rougher runs with fewer k-points, on one structure close to the final one. With the two compared states relaxed and with the full k-points, the best other state (spins opposed in all of the pairs at 4.01 Å, none at 5.67 Å and half at 11.57 Å) lies 3.4 meV per Pu higher.", "Parallel spins gain 19.2 meV per Pu on leaving the crystal's symmetry, under which the electrons share a degenerate level's orbitals equally. That comes from filling some of those orbitals rather than others, together with the distortion, and mostly from the filling if the atoms hardly move.", "Spin–orbit coupling, which the search of orders leaves out, splits an f shell's levels by itself, so the real crystal may gain nothing by distorting."]}}